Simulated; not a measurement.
{"material": "amorphous SiO₂/largely crystalline HfO₂ with an oxide layer of 50% Lu and 50% Nb, at 3.6×10¹⁴ cations/cm²", "family": "thinner and thicker dipole layers between amorphous silica and largely crystalline hafnia", "design": {"dopant": "Lu", "codopant": "Nb", "share": 50, "cations": 4}, "added_cations_1e14_per_cm2": {"Lu": 1.81, "Nb": 1.81}, "method": "Learned potentials made this structure. NEP89 quenched the two films, and PET-MAD relaxed them, and then, with every mass set to 25 u, melted the middle of the stack at 5000 K, held it at 3200 K for 4.5 ps, cooled it to 1400 K in 9 ps and then to 100 K, and relaxed it. r²SCAN at 500 eV (PAW, Γ point, dipole correction) then relaxed it for up to 12 steps, towards 0.12 eV/Å. Atoms tagged 0 stayed where the potentials put them, and those tagged 2 moved as one body. The undoped stacks' and crystalline oxides' values were calculated beforehand in the DFT code, with the same PAW files. A threshold shift is the vacuum step of a blank, which is the same stack with a layer of HfO₂, less this stack's. The blank's layer has as many cations as this one. What HSE06 adds to the blank is taken from a blank with eight. No cell was tested for whether bonds still join the silica to the hafnia.", "check_against_measurements": "At this dose the method failed its check. With La, Al and Y, mean shifts from the blank were 0.165 V off, where predicting no shift gives 0.166, though the three came out in the measured order. From the stack with no layer, which wasn't the check's zero, they were 0.05 V off. The measured values were interpolated or scaled from other doses, and the other elements and quantities are unchecked at this one. No measured shift was compared for Lu. No measured shift was compared for Nb.", "limits": "There is no silicon channel, gate metal or fixed charge, and the layer was put at the interface by hand. The potentials have no explicit long-range electrostatics. PET-MAD's energies favour large dipoles more than r²SCAN's do, so it probably exaggerates differences between layers. The slab's free faces can set its gap. The melt's height is fixed by an assumed volume for each oxide, which the added thickness mostly repeats.", "note": "This is one small glass. Its step scatters from glass to glass by 0.6 to 1.2 V, depending on the layer, so only the mean of many is a prediction. A state's shares are as the DFT code divides it among the atoms, and another division would give other shares.", "zero_of_the_shifts": "The blank only adds HfO₂ to HfO₂, which should shift nothing, yet its vacuum step lies 0.21 ± 0.05 V from that of the stack with no layer, for an unknown cause. So the zero of these shifts is unsure by about that much, and those from the blank were mostly more negative than the measured ones. This layer's mean shift is negative from the blank and positive from the stack with no layer, so the calculation doesn't show which way it moves a threshold.", "threshold_shift_of_all_cells_V": {"mean": -0.045, "standard_error": 0.076, "cells": 127, "mean_from_the_stack_with_no_layer": 0.175}, "r2SCAN": {"vacuum_step_hafnia_less_silica_eV": -1.82, "slab_gap_eV": 3.832, "highest_filled_state_shares": {"Si": 0.0, "O": 0.95, "Hf": 0.05, "Lu": 0.0, "Nb": 0.0}, "lowest_empty_state_shares": {"Si": 0.02, "O": 0.34, "Hf": 0.06, "Lu": 0.0, "Nb": 0.58}, "threshold_shift_V": -0.153, "largest_force_left_eV_per_angstrom": 0.028, "dopants": {"Lu": {"effective_coordination_number": 4.92, "oxygen_bond_angstrom": 2.234, "share_of_its_oxygens_on_Si": 0.5, "share_of_its_oxygens_on_Hf": 0.7}, "Nb": {"effective_coordination_number": 4.63, "oxygen_bond_angstrom": 1.927, "share_of_its_oxygens_on_Si": 0.3, "share_of_its_oxygens_on_Hf": 0.6}}, "Si_O_Si_bridges": 40, "oxygens_on_one_Si": 16, "O_O_bonds": 0}, "structure_from_the_learned_potentials": {"cell_angstrom": [10.5, 10.5, 28.0], "elements": "Si O O O O O Si Si Si O O Si O O O O Si O Si O O Si Si O O O Si O O Si O O Si Si O Si O Si O O Si Si Si O O O O O Si O O O O O O O O O Si O O O Si O Si O Si O O O Si O Hf Hf Hf O O O O O O O O O O O O Hf Hf Hf O O Hf Hf Hf O Hf Hf O Hf Hf O O O O O Hf O O O Hf Hf O Hf O O O Hf O Hf O O O O O O O O Hf O O O O O O Hf Hf Hf O Hf O O O O O O O Lu Nb O O O Lu Nb O O", "tags": "111000101110100101011000000101000111100011001001010100101011011010010101222211222112211111121122212121211122111121112212211112222212212122211122111111111111", "positions_angstrom": [[9.177, 5.722, 11.438], [8.845, 5.348, 9.912], [4.483, 0.142, 9.879], [1.648, 9.165, 5.641], [3.771, 7.743, 5.263], [7.476, 1.032, 5.904], [5.476, 10.393, 14.206], [8.667, 5.42, 8.317], [6.091, 4.37, 15.579], [5.948, 8.81, 14.393], [7.196, 3.773, 14.539], [5.131, 8.196, 6.05], [0.824, 0.637, 12.778], [7.151, 5.95, 8.197], [3.136, 3.356, 7.206], [9.516, 8.918, 13.968], [9.757, 3.975, 6.295], [8.445, 4.6, 12.366], [4.71, 3.02, 7.178], [5.797, 0.499, 12.734], [1.537, 4.298, 9.399], [0.182, 9.459, 6.257], [2.316, 7.725, 5.959], [6.136, 0.165, 7.926], [9.752, 8.157, 5.92], [8.655, 4.036, 7.483], [6.038, 0.501, 6.366], [2.269, 9.957, 10.853], [9.465, 2.635, 5.49], [1.386, 4.533, 11.011], [4.958, 1.707, 6.24], [1.26, 6.576, 5.54], [10.224, 6.617, 6.105], [3.752, 9.382, 10.634], [5.885, 3.633, 12.267], [7.128, 0.774, 11.869], [4.586, 4.208, 14.926], [5.891, 5.716, 7.208], [1.317, 1.88, 8.508], [0.708, 3.971, 7.012], [5.603, 1.113, 9.199], [7.347, 3.546, 12.926], [0.189, 0.71, 8.667], [9.818, 6.382, 7.676], [8.39, 1.447, 16.731], [0.458, 9.828, 7.833], [9.933, 0.17, 5.541], [6.781, 1.214, 10.35], [9.016, 1.282, 6.257], [2.893, 4.876, 11.417], [6.062, 6.858, 6.034], [10.452, 0.537, 10.236], [9.345, 1.273, 7.878], [4.539, 5.926, 8.1], [3.647, 7.945, 9.849], [2.402, 7.455, 7.569], [8.663, 7.189, 11.995], [9.585, 5.311, 5.366], [0.812, 10.286, 11.398], [4.747, 6.145, 12.995], [4.741, 8.423, 7.621], [8.085, 9.949, 12.065], [8.958, 8.324, 17.332], [5.104, 2.772, 8.723], [9.13, 8.708, 12.393], [5.697, 9.625, 5.544], [1.774, 3.389, 8.077], [0.307, 5.689, 11.483], [5.662, 4.224, 6.608], [1.772, 6.18, 16.092], [3.788, 7.325, 8.376], [0.013, 8.892, 11.588], [4.404, 4.592, 22.297], [7.904, 9.845, 22.315], [6.153, 1.928, 21.2], [7.904, 0.813, 20.923], [2.418, 2.197, 15.367], [2.008, 4.32, 13.966], [6.155, 8.55, 22.684], [4.405, 3.339, 20.712], [7.907, 8.594, 20.73], [3.903, 10.34, 14.541], [2.554, 9.448, 18.115], [6.151, 5.74, 22.73], [6.15, 0.494, 22.736], [9.178, 4.364, 17.659], [3.673, 4.637, 17.543], [2.709, 0.358, 16.122], [4.317, 10.19, 18.929], [2.969, 7.684, 17.104], [6.11, 5.488, 19.141], [4.404, 0.812, 20.915], [4.029, 4.162, 12.836], [4.999, 3.968, 18.749], [4.403, 9.846, 22.312], [0.903, 0.813, 20.916], [0.903, 4.594, 22.303], [0.552, 5.796, 17.79], [4.406, 8.592, 20.729], [6.18, 7.837, 16.306], [7.902, 4.592, 22.301], [4.425, 8.922, 12.027], [2.654, 0.496, 22.733], [0.775, 3.228, 11.821], [6.27, 10.27, 18.529], [6.461, 0.726, 15.212], [2.655, 7.182, 21.21], [9.65, 3.3, 22.676], [2.692, 1.116, 19.24], [0.886, 0.815, 17.02], [8.051, 5.543, 18.743], [0.81, 0.04, 18.881], [9.657, 8.552, 22.686], [6.463, 1.275, 17.305], [9.832, 9.267, 18.287], [10.006, 7.234, 16.613], [7.904, 6.068, 20.917], [9.653, 1.931, 21.204], [8.023, 9.1, 16.221], [9.655, 7.183, 21.211], [2.655, 5.741, 22.73], [1.914, 8.944, 15.796], [9.722, 6.516, 19.18], [7.688, 7.359, 17.862], [2.091, 6.753, 18.672], [2.655, 3.301, 22.668], [0.899, 3.34, 20.718], [9.655, 0.496, 22.737], [2.654, 1.929, 21.199], [7.903, 3.34, 20.715], [2.324, 7.568, 13.397], [9.653, 5.741, 22.73], [0.905, 6.065, 20.916], [10.028, 1.67, 19.0], [0.904, 8.591, 20.729], [10.101, 2.453, 17.104], [0.904, 9.847, 22.311], [6.154, 7.183, 21.209], [6.152, 3.298, 22.67], [2.642, 4.183, 15.884], [4.257, 7.336, 15.504], [4.375, 0.78, 17.142], [4.405, 6.065, 20.912], [2.654, 8.553, 22.683], [10.26, 2.083, 14.891], [3.12, 2.299, 12.823], [1.091, 3.898, 17.186], [8.702, 0.481, 14.832], [1.381, 2.42, 13.452], [6.102, 3.444, 16.939], [4.823, 8.276, 17.766], [5.974, 2.225, 19.09], [0.7, 7.676, 14.736], [4.12, 7.736, 13.537], [7.924, 1.97, 12.713], [6.485, 5.888, 15.988]]}, "structure_after_r2SCAN": {"cell_angstrom": [10.5, 10.5, 28.0], "elements": "Si O O O O O Si Si Si O O Si O O O O Si O Si O O Si Si O O O Si O O Si O O Si Si O Si O Si O O Si Si Si O O O O O Si O O O O O O O O O Si O O O Si O Si O Si O O O Si O Hf Hf Hf O O O O O O O O O O O O Hf Hf Hf O O Hf Hf Hf O Hf Hf O Hf Hf O O O O O Hf O O O Hf Hf O Hf O O O Hf O Hf O O O O O O O O Hf O O O O O O Hf Hf Hf O Hf O O O O O O O Lu Nb O O O Lu Nb O O", "tags": "111000101110100101011000000101000111100011001001010100101011011010010101222211222112211111121122212121211122111121112212211112222212212122211122111111111111", "positions_angstrom": [[9.324, 5.684, 11.403], [8.91, 5.335, 9.897], [4.546, 0.168, 9.884], [1.648, 9.165, 5.641], [3.771, 7.743, 5.263], [7.476, 1.032, 5.904], [5.698, 10.341, 14.091], [8.667, 5.42, 8.317], [6.323, 4.322, 15.421], [6.158, 8.756, 14.247], [7.426, 3.651, 14.43], [5.131, 8.196, 6.05], [0.904, 0.612, 12.76], [7.151, 5.95, 8.197], [3.136, 3.356, 7.206], [9.64, 8.926, 13.866], [9.757, 3.975, 6.295], [8.665, 4.525, 12.325], [4.71, 3.02, 7.178], [5.979, 0.474, 12.628], [1.577, 4.331, 9.364], [0.182, 9.459, 6.257], [2.316, 7.725, 5.959], [6.136, 0.165, 7.926], [9.752, 8.157, 5.92], [8.655, 4.036, 7.483], [6.038, 0.501, 6.366], [2.368, 9.988, 10.858], [9.465, 2.635, 5.49], [1.53, 4.53, 10.974], [4.958, 1.707, 6.24], [1.26, 6.576, 5.54], [10.224, 6.617, 6.105], [3.836, 9.391, 10.614], [6.113, 3.548, 12.142], [7.292, 0.724, 11.744], [4.825, 4.15, 14.757], [5.891, 5.716, 7.208], [1.317, 1.88, 8.508], [0.708, 3.971, 7.012], [5.646, 1.133, 9.186], [7.562, 3.453, 12.819], [0.189, 0.71, 8.667], [9.818, 6.382, 7.676], [8.637, 1.449, 16.588], [0.458, 9.828, 7.833], [9.933, 0.17, 5.541], [6.891, 1.226, 10.261], [9.016, 1.282, 6.257], [3.065, 4.826, 11.307], [6.062, 6.858, 6.034], [10.493, 0.511, 10.239], [9.345, 1.273, 7.878], [4.539, 5.926, 8.1], [3.663, 7.955, 9.843], [2.402, 7.455, 7.569], [8.791, 7.136, 11.972], [9.585, 5.311, 5.366], [0.898, 10.269, 11.372], [4.979, 6.075, 12.805], [4.741, 8.423, 7.621], [8.205, 9.864, 11.868], [9.168, 8.301, 17.189], [5.104, 2.772, 8.723], [9.247, 8.666, 12.306], [5.697, 9.625, 5.544], [1.774, 3.389, 8.077], [0.451, 5.682, 11.447], [5.662, 4.224, 6.608], [1.977, 6.158, 15.917], [3.788, 7.325, 8.376], [0.158, 8.836, 11.538], [4.658, 4.624, 22.121], [8.158, 9.877, 22.139], [6.408, 1.96, 21.024], [8.158, 0.845, 20.746], [2.662, 2.18, 15.25], [2.262, 4.291, 13.832], [6.41, 8.582, 22.508], [4.659, 3.371, 20.536], [8.162, 8.626, 20.554], [4.134, 10.311, 14.452], [2.806, 9.45, 17.927], [6.406, 5.772, 22.553], [6.405, 0.526, 22.56], [9.442, 4.345, 17.498], [3.97, 4.748, 17.339], [2.948, 0.334, 16.008], [4.567, 10.191, 18.771], [3.21, 7.658, 16.932], [6.364, 5.465, 18.99], [4.658, 0.844, 20.739], [4.244, 4.09, 12.686], [5.239, 3.981, 18.564], [4.658, 9.878, 22.136], [1.158, 0.845, 20.74], [1.158, 4.626, 22.126], [0.786, 5.779, 17.619], [4.661, 8.624, 20.552], [6.426, 7.781, 16.147], [8.157, 4.624, 22.124], [4.59, 8.919, 11.958], [2.908, 0.528, 22.557], [0.948, 3.207, 11.762], [6.517, 10.279, 18.418], [6.694, 0.673, 15.085], [2.91, 7.214, 21.033], [9.905, 3.332, 22.499], [2.932, 1.109, 19.07], [1.107, 0.784, 16.869], [8.31, 5.494, 18.612], [1.048, 0.017, 18.725], [9.911, 8.584, 22.509], [6.711, 1.259, 17.166], [10.066, 9.235, 18.136], [10.211, 7.224, 16.448], [8.159, 6.1, 20.741], [9.908, 1.963, 21.028], [8.212, 9.088, 16.11], [9.91, 7.215, 21.034], [2.91, 5.773, 22.554], [2.132, 8.915, 15.633], [9.968, 6.491, 19.017], [7.918, 7.306, 17.719], [2.313, 6.76, 18.498], [2.91, 3.333, 22.492], [1.154, 3.372, 20.542], [9.909, 0.528, 22.561], [2.908, 1.961, 21.022], [8.158, 3.372, 20.539], [2.546, 7.461, 13.265], [9.908, 5.773, 22.554], [1.16, 6.097, 20.74], [10.27, 1.655, 18.852], [1.159, 8.623, 20.552], [10.355, 2.457, 16.969], [1.158, 9.879, 22.135], [6.409, 7.215, 21.032], [6.407, 3.33, 22.493], [2.891, 4.177, 15.745], [4.496, 7.242, 15.35], [4.626, 0.794, 17.006], [4.66, 6.097, 20.735], [2.908, 8.585, 22.506], [10.508, 2.153, 14.796], [3.317, 2.234, 12.68], [1.382, 3.878, 17.085], [8.941, 0.523, 14.683], [1.598, 2.397, 13.368], [6.32, 3.419, 16.792], [5.069, 8.282, 17.578], [6.234, 2.245, 18.936], [0.896, 7.666, 14.573], [4.338, 7.643, 13.394], [8.147, 1.881, 12.597], [6.754, 5.836, 15.79]]}, "run_times": ["melt and quench of 2 cells with the learned potential PET-MAD, 64 runs (156 atoms): 2,317 to 8,830 s each on 4 vCPUs (AMD EPYC, Intel Xeon).", "r²SCAN relaxation, 128 runs (156 atoms): 82 to 700 s each on 16 vCPUs (AMD EPYC, Intel Xeon).", "HSE06 single point, 4 runs (156 atoms): 394 to 645 s each on 16 vCPUs (AMD EPYC, Intel Xeon)."]}